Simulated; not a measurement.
{"formula": "Rh5GaAl2", "space_group": "Pbam", "property": "plasma frequency and Fermi velocity", "method": {"name": "r²SCAN", "program": "The DFT code and BoltzTraP2 26.3.1", "known_error": "In our tests on 28 metals, its plasma frequencies missed the measured ones by 13% in the median and were mostly too high, most of all in the magnets Fe and FeSn, at 1.7 and 2.6 times the measured."}, "notes": ["BoltzTraP2 interpolated the bands from 1095 irreducible k-points. The sums over the Fermi surface are at 300 K, without spin–orbit coupling. The plasma frequency is Drude's, unscreened. All electrons are taken to have one mean free path λ, which isn't calculated. Correlations that make electrons heavier are left out."], "values": {"plasma_frequency_eV": 2.82, "rms_fermi_velocity_1e5_m_per_s": 2.68, "resistivity_times_mean_free_path_1e-16_ohm_m2": 17.9, "lowest_plasma_frequency_eV": 2.21, "highest_plasma_frequency_eV": 3.31, "resistivity_times_mean_free_path_along_best_axis_1e-16_ohm_m2": 13.6, "resistivity_times_mean_free_path_along_worst_axis_1e-16_ohm_m2": 26.3}, "structure": {"cell": {"a": 5.233, "b": 10.07, "c": 4.116}, "sites": [["Rh", "2a", 0, 0, 0], ["Rh", "4g", 0.1388, 0.2677, 0], ["Rh", "4h", 0.1668, 0.6133, 0.5], ["Ga", "2c", 0, 0.5, 0], ["Al", "4h", 0.146, 0.8664, 0.5]], "relaxed_in": "r²SCAN", "starting_structure": "a calculated one from the Alexandria database"}, "ground_state": {"method": "r²SCAN", "program": "dft", "energy_above_hull_meV_per_atom": 25, "magnetic_order": "none"}, "notes_on_the_results": {"notes": ["The plasma frequency is 3.31 eV along c, 2.83 along a and 2.21 along b, with a root mean square of 2.82. On their own k-mesh, these sums have 0.57 states per eV and atom at the Fermi level.", "The resistivity times λ is 13.6 × 10⁻¹⁶ Ω m² along c, 18.0 along a and 26.3 along b, with a harmonic mean of 17.9."]}, "run_times": {"this_property": ["r²SCAN single point with band energies, 8 runs (16 atoms, 210 k-points): from 13 s (bands at 75 k-points) to 36 s (bands at 320 k-points) on 16 vCPUs (AMD EPYC), summing to 3.5 min.", "BoltzTraP2, band interpolation and Boltzmann transport, 4 runs (16 atoms, 9 bands): from 4 s (75 irreducible k-points) to 10 s (1,095 irreducible k-points) on 4 vCPUs (AMD EPYC), summing to 23 s.", "Together these used 57 vCPU-minutes."]}}